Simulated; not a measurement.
{"formula": "La2ZnHfO6", "space_group": "R-3", "property": "band gap under pressure", "method": {"name": "r²SCAN, from cells of slightly less and more volume with the shape and atoms relaxed, at 0 K", "program": "dft", "known_error": "In our tests of r²SCAN on nine mostly stiff crystals without moments, the gap's dE/d ln V was on average 1.0 eV from the measured one and its dE/dP 7 meV per GPa, though a soft crystal's error per GPa can be many times that."}, "notes": ["The slopes leave out spin–orbit coupling, which can change them.", "The remaining notes are on the crystal's structure and ground state.", "The gap in r²SCAN is typically 20 to 30% too narrow, by our tests."], "caution": "Some of these results are doubtful; see the notes after them.", "structure": {"cell": {"a": 5.762, "c": 13.77}, "sites": [["La", "6c", 0, 0, 0.2475], ["Zn", "3a", 0, 0, 0], ["Hf", "3b", 0, 0, 0.5], ["O", "18f", 0.0039, 0.4127, 0.2495]], "relaxed_in": "r²SCAN", "starting_structure": "a calculated one from the Alexandria database"}, "values": {"gap_slope_with_pressure_meV_per_GPa": -13.5, "gap_slope_with_log_volume_eV": 2.12, "least_direct_gap_slope_with_log_volume_eV": 2.12, "hydrostatic_bulk_modulus_GPa": 157}, "ground_state": {"method": "r²SCAN", "program": "dft", "energy_above_hull_meV_per_atom": 50, "band_gap_eV": 4.44, "band_gap_with_spin_orbit_eV": 4.41, "magnetic_order": "none"}, "notes_on_the_results": {"notes": ["With 2% less and more volume (steps of 0.02 in ln V), and the shape and atoms relaxed, the pressure changes by +3.28 and −2.99 GPa, which is a bulk modulus of 157 GPa. Each 1% of volume changes a by 0.27% and c by 0.46%.", "The r²SCAN gap changes by −46 meV when squeezed and by +39 meV when stretched, so dE/d ln V is 2.12 eV and dE/dP is −13.5 meV per GPa.", "The gap stays direct, so the least direct gap has nearly the same slope.", "A small strain leads to a lower energy, so the structure may be unstable, and these results are for it with its symmetry kept."]}, "run_times": {"this_property": ["r²SCAN relaxation in a fixed cell, 5 runs (10 atoms, 7×7×7 k-mesh): from 5 s (1 step) to 18 s (4 steps) on 16 vCPUs, summing to 48 s.", "r²SCAN single point with band energies, 3 runs (10 atoms, 4×4×4 k-mesh, bands at 44 k-points): 11 s each on 4 vCPUs (Intel Xeon), summing to 33 s.", "Together these used 15 vCPU-minutes."]}}